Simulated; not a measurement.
{"formula": "V3Mo(PO4)6", "space_group": "P1", "property": "electronic permittivity and Born charges", "method": {"name": "HSE06 perturbation theory, with the ions held, on the structure from r²SCAN+U (U = 1 eV on V and 2.7 eV on Mo), in its magnetic order", "program": "dft", "known_error": "In our tests of HSE06 on 15 magnetic insulators, beside four in which it gave no value or didn't finish, the electronic permittivity was typically 6% from the measured one, and no crystal's mean error was much over 10%, except in two compounds of Eu, whose values were 20 and 51% too high, but no tested crystal had a moment on a 4d or 5d metal."}, "notes": ["The indices and the reflectance, at normal incidence, hold well below the gap and above the vibrations, and the polarisability is by Clausius and Mossotti's relation. A single permittivity is a mean over directions, and the single index and the reflectance follow from the mean electronic permittivity. The principal indices are listed lowest first, and the birefringence is their spread.", "Tensors have x along a and y in the plane of a and b, and a Born tensor is that of the atom at its site's listed position, with a row for each direction of the field. An element's sites are numbered in the structure's order.", "The structure's stability wasn't tested in HSE06.", "The remaining notes are on the crystal's structure and ground state.", "The gap in r²SCAN+U may be too narrow, but a U on Mo or W can also open a gap in a crystal that is really a metal.", "r²SCAN+U can choose the wrong magnetic order, or give one to a crystal that really has none.", "A U can give moments to a compound with one d electron that really has none, as it does the metal SrVO₃, and VO₂, whose ions really pair.", "With a U, an order of the d orbitals can distort a crystal far more than it really does."], "caution": "Some of these results are doubtful; see the notes after them.", "values": {"electronic_permittivity": 4.96, "refractive_index": 2.23, "principal_refractive_indices": [2.161, 2.216, 2.299], "birefringence": 0.138, "reflectance_below_the_gap": 0.144, "electronic_polarisability_Å3_per_formula_unit": 59.4, "electronic_permittivity_tensor": [[4.78, -0.11, 0.1], [-0.11, 4.83, 0.05], [0.1, 0.05, 5.26]], "born_charges_e": [{"site": "V1", "mean": 6.29, "tensor": [[6.48, -0.83, -0.47], [0.3, 5.71, 0.11], [-0.54, 0.19, 6.68]]}, {"site": "V2", "mean": 7.75, "tensor": [[7.99, -0.51, -0.28], [0.49, 7.78, -0.09], [-0.01, -0.31, 7.47]]}, {"site": "V3", "mean": 7.44, "tensor": [[7.83, -0.59, -0.26], [0.6, 7.87, 0.26], [0.03, -0.28, 6.63]]}, {"site": "Mo", "mean": 5.38, "tensor": [[5.61, -0.72, -0.23], [-0.14, 5.38, -0.56], [-1.08, -0.55, 5.15]]}, {"site": "P1", "mean": 5.06, "tensor": [[6.12, -0.29, 0.32], [-1.41, 3.99, 0.3], [-1.25, 2.21, 5.07]]}, {"site": "P2", "mean": 4.88, "tensor": [[5.69, 1.45, 0.2], [-0.15, 5.14, -0.79], [1.64, -0.8, 3.81]]}, {"site": "P3", "mean": 4.97, "tensor": [[6.06, 0.18, 0.91], [-1.17, 4.93, 0.77], [-0.28, 2.02, 3.92]]}, {"site": "P4", "mean": 5.22, "tensor": [[5.53, 1.51, -0.05], [-0.3, 5.21, -1.13], [2.48, -0.41, 4.91]]}, {"site": "P5", "mean": 5.32, "tensor": [[5.36, 0.54, -0.83], [-0.87, 6.22, 0.3], [-1.72, -1.26, 4.36]]}, {"site": "P6", "mean": 5.57, "tensor": [[4.89, 0.61, -0.75], [-0.7, 6.65, 0.1], [-1.95, -1.92, 5.16]]}, {"site": "O1", "mean": -2.37, "tensor": [[-1.75, 0.87, -0.43], [1.18, -3.62, 1.3], [-0.85, 1.69, -1.74]]}, {"site": "O2", "mean": -2.47, "tensor": [[-3.03, 0.2, 1.65], [0.53, -1.1, -0.46], [2.02, -0.3, -3.28]]}, {"site": "O3", "mean": -2.17, "tensor": [[-1.91, -1.44, 1.45], [-0.91, -2.51, 1.66], [0.43, 1.19, -2.1]]}, {"site": "O4", "mean": -2.65, "tensor": [[-2.85, 2.31, 1.25], [1.54, -2.96, -1.1], [1.56, -2.04, -2.13]]}, {"site": "O5", "mean": -2.04, "tensor": [[-2.09, -1.19, -0.52], [-0.51, -2.26, -0.44], [-0.79, -1.7, -1.75]]}, {"site": "O6", "mean": -2.68, "tensor": [[-4.74, -0.47, -1.48], [-0.53, -1.21, -0.19], [-2.64, 0, -2.09]]}, {"site": "O7", "mean": -2.56, "tensor": [[-4.97, -0.33, -1.54], [-0.7, -1.13, -0.22], [-1.84, 0.05, -1.58]]}, {"site": "O8", "mean": -2.33, "tensor": [[-2.37, -1.55, -0.89], [-1.13, -2.9, -1.03], [-1.07, -1.79, -1.72]]}, {"site": "O9", "mean": -2.56, "tensor": [[-2.54, 2.07, 0.95], [1.7, -3.42, -1.21], [1.02, -1.71, -1.73]]}, {"site": "O10", "mean": -2.42, "tensor": [[-1.94, -1.39, 1.51], [-1.0, -2.7, 1.85], [0.53, 1.36, -2.63]]}, {"site": "O11", "mean": -2.01, "tensor": [[-2.8, -0.01, 1.32], [0.55, -1.19, -0.44], [1.16, 0.17, -2.03]]}, {"site": "O12", "mean": -2.5, "tensor": [[-1.68, 0.63, -0.34], [1.37, -3.79, 1.49], [-1.14, 2.12, -2.03]]}, {"site": "O13", "mean": -2.11, "tensor": [[-1.57, 0.62, -0.64], [0.79, -2.41, 1.36], [-0.31, 0.92, -2.33]]}, {"site": "O14", "mean": -2.5, "tensor": [[-4.23, 0.29, 1.24], [0.31, -1.29, -0.03], [2.78, -0.09, -1.96]]}, {"site": "O15", "mean": -2.68, "tensor": [[-1.72, -1.36, 0.7], [-1.42, -4.52, 1.41], [1.04, 1.94, -1.82]]}, {"site": "O16", "mean": -2.18, "tensor": [[-1.72, -0.94, -0.88], [-0.49, -2.11, -0.92], [-0.9, -1.37, -2.7]]}, {"site": "O17", "mean": -2.53, "tensor": [[-1.4, 0.77, 0.98], [1.05, -3.37, -2.35], [0.89, -1.23, -2.8]]}, {"site": "O18", "mean": -2.4, "tensor": [[-3.83, -0.04, -2.49], [0.29, -1.05, 0.06], [-1.45, -0.18, -2.32]]}, {"site": "O19", "mean": -2.42, "tensor": [[-3.58, 0.18, -2.28], [0.5, -0.98, 0.34], [-1.5, -0.19, -2.71]]}, {"site": "O20", "mean": -2.39, "tensor": [[-1.52, 0.76, 0.94], [1.13, -3.24, -2.21], [0.87, -1.1, -2.42]]}, {"site": "O21", "mean": -1.88, "tensor": [[-1.53, -0.99, -0.94], [-0.52, -2.2, -1.14], [-0.12, -0.61, -1.9]]}, {"site": "O22", "mean": -3.05, "tensor": [[-1.59, -1.12, 0.62], [-1.6, -5.09, 1.85], [1.35, 2.67, -2.47]]}, {"site": "O23", "mean": -2.74, "tensor": [[-4.8, 0.45, 1.67], [0.48, -1.37, -0.25], [2.23, -0.11, -2.06]]}, {"site": "O24", "mean": -2.24, "tensor": [[-1.42, 0.35, -0.42], [0.75, -2.44, 1.41], [-0.59, 1.41, -2.86]]}]}, "structure": {"cell": {"a": 8.342, "b": 8.363, "c": 8.672, "alpha": 90.19, "beta": 118.56, "gamma": 119.85}, "sites": [["V", "1a", 0, 0, 0], ["V", "1a", 0.006, 0.5035, 0.5094], ["V", "1a", 0.5623, 0.7744, 0.3469], ["Mo", "1a", 0.5726, 0.2789, 0.8537], ["P", "1a", 0.0565, 0.881, 0.6749], ["P", "1a", 0.0698, 0.6706, 0.1798], ["P", "1a", 0.5015, 0.3881, 0.1816], ["P", "1a", 0.5022, 0.6181, 0.678], ["P", "1a", 0.7803, 0.1027, 0.1784], ["P", "1a", 0.8012, 0.1719, 0.6821], ["O", "1a", 0.0195, 0.8215, 0.1393], ["O", "1a", 0.0375, 0.8873, 0.8419], ["O", "1a", 0.0857, 0.6389, 0.3606], ["O", "1a", 0.1029, 0.7251, 0.6626], ["O", "1a", 0.2353, 0.0732, 0.6882], ["O", "1a", 0.2782, 0.5453, 0.6534], ["O", "1a", 0.2997, 0.7477, 0.2128], ["O", "1a", 0.3168, 0.1913, 0.1592], ["O", "1a", 0.4565, 0.5435, 0.1999], ["O", "1a", 0.4736, 0.6408, 0.4931], ["O", "1a", 0.5257, 0.392, 0.0184], ["O", "1a", 0.5477, 0.4622, 0.7144], ["O", "1a", 0.6019, 0.1089, 0.011], ["O", "1a", 0.6199, 0.156, 0.7001], ["O", "1a", 0.6572, 0.9071, 0.2074], ["O", "1a", 0.6779, 0.8093, 0.8329], ["O", "1a", 0.684, 0.0086, 0.509], ["O", "1a", 0.7201, 0.4469, 0.3594], ["O", "1a", 0.8356, 0.8089, 0.4953], ["O", "1a", 0.908, 0.2696, 0.3509], ["O", "1a", 0.9078, 0.4789, 0.0248], ["O", "1a", 0.9197, 0.3662, 0.6498], ["O", "1a", 0.945, 0.1049, 0.1426], ["O", "1a", 0.9777, 0.1701, 0.8529]], "relaxed_in": "r²SCAN+U (U = 1 eV on V and 2.7 eV on Mo)", "starting_structure": "a guess, made by putting other elements into a known structure and scaling its cell"}, "ground_state": {"method": "r²SCAN+U", "program": "dft", "energy_above_hull_meV_per_atom": 29, "magnetic_order": "ferromagnetic"}, "notes_on_the_results": {"notes": ["Where the gap without exact exchange is narrow or closed, as it is here, HSE06's electronic permittivity can be far off.", "The remaining notes are on the crystal's structure and ground state.", "The crystal's relaxation began in space group R3 with 34 atoms in the primitive cell, and didn't keep that symmetry.", "Started from a learned potential's guess instead, DFT relaxes the crystal into another form, with space group P1 and 13.03 Å³ per atom, which is 12 meV per atom lower, and which the energy above the hull doesn't count."]}, "run_times": {"this_property": ["HSE06 single point (34 atoms, 3×3×3 k-mesh, spin-polarised): 39 min on 16 vCPUs (Intel Xeon).", "HSE06 DFPT permittivity and Born charges with their ground state (34 atoms, 3×3×3 k-mesh, further k-points of its own for the field's response, spin-polarised): 39 min on 32 vCPUs (Intel Xeon).", "Together these used 31 vCPU-hours."]}}